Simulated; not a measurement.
{"formula": "Ca2RhCu3", "space_group": "R-3m", "property": "electric field gradients and quadrupole couplings", "method": {"name": "r²SCAN", "program": "dft", "known_error": "In our tests on 74 crystals, 83 quadrupole couplings of various elements lay typically 10% from the measured ones, and within 25% four times in five, though small ones can be far off."}, "notes": ["The gradients are for atoms at rest. Vzz is the tensor's principal value of largest size. A coupling is the size of eQVzz/h, for the isotope's tabulated quadrupole moment Q (Stone, IAEA, INDC(NDS)-0833, 2021)."], "caution": "Some of these results are doubtful; see the notes after them.", "structure": {"cell": {"a": 5.119, "c": 13.334}, "sites": [["Ca", "6c", 0, 0, 0.3741], ["Rh", "3a", 0, 0, 0], ["Cu", "9d", 0.5, 0, 0.5]], "relaxed_in": "r²SCAN", "starting_structure": "a calculated one from the Alexandria database"}, "values": {"sites": {"Ca": {"Vzz_1e21_V_per_m2": 0.99, "asymmetry": 0.0, "isotope": "43Ca", "quadrupole_coupling_size_MHz": 0.973, "highest_NQR_line_MHz": 0.208}, "Rh": {"Vzz_1e21_V_per_m2": -11.4, "asymmetry": 0.0}, "Cu": {"Vzz_1e21_V_per_m2": -6.32, "asymmetry": 0.32, "Vzz_axis": "at 48° to its shortest bond (to Cu)", "isotope": "63Cu", "quadrupole_coupling_size_MHz": 33.6, "highest_NQR_line_MHz": 17.1}}}, "ground_state": {"method": "r²SCAN", "program": "dft", "energy_above_hull_meV_per_atom": 0, "magnetic_order": "none"}, "notes_on_the_results": {"notes": ["By Löwdin's projections, Cu's d orbitals hold 9.75 electrons, and dxy + dx²−y² − (dxz + dyz)/2 − dz² is +0.03, with z along the axis of Vzz. These counts move charge from anions to cations, so they compare only between sites with like neighbours, and to about 0.03 electron. A positive imbalance makes Vzz more positive, but uneven p orbitals, which aren't counted, often outweigh it.", "At Ca and Rh, a coarser mesh of k-points may change the gradient by up to a quarter, or by 0.04 × 10²¹ V/m² where it is small."]}, "run_times": {"this_property": ["r²SCAN single point with electric field gradients (6 atoms, 16×16×16 k-mesh): 14 s on 16 vCPUs (AMD EPYC).", "r²SCAN single point with electric field gradients (6 atoms, 2,000 k-points): 28 s on 4 vCPUs (AMD EPYC).", "r²SCAN single point (6 atoms, 1,024 k-points): 19 s on 4 vCPUs (AMD EPYC).", "Together these used 6.9 vCPU-minutes."]}}